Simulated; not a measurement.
{"property": "core-level binding energies and their shifts (XPS)", "surface": "bare Ru(0001)", "species": "MoO2Cl2 (dichlorodioxomolybdenum), adsorbed whole. Its Mo is bonded to 1 Ru of the surface; 2 of its O are each bonded to 1 Ru of the surface; 2 of its Cl are each bonded to 2 Ru of the surface.", "structure_from": "r²SCAN+rVV10 in our DFT code relaxed it, after a search with a learned potential. It's the lowest structure found in which the adsorbate stays whole, but the search also met a lower product of a reaction. In that functional it lies at -3.69 eV from the clean slab and the free adsorbate.", "series": ["Core levels after adsorption of compounds of Mo on bare Ru(0001), changing the ligands", "Core levels after adsorption of MoO2Cl2 on the close-packed faces of bare metals, changing the metal", "Core levels after adsorption of MoO2Cl2 on the metals, nitrides and oxides that meet in selective deposition, changing the surface", "Core levels after adsorption of MoO2Cl2 on Ru(0001), changing how the surface is ended"], "slab": "The slab was cut from the bulk crystal, with 4 atomic layers. The lowest 2 are held at the bulk's places. Here its cell has 64 Ru, Mo, 2 O and 2 Cl in all, on 1.01 nm², which makes 0.99 of the added species per nm².", "definition": "A binding energy is the energy that takes one electron out of that atom's core shell, with the other electrons relaxed and the nuclei held, as in the main line of an X-ray photoelectron spectrum (XPS). It counts from the Fermi level. For a shift from a gas, the clean face's work function is added. A shift is this line less the other, so that a positive one is a higher binding energy. Its initial-state part is the change in the depth of the shell's Kohn–Sham level without a hole, and its final-state part is the rest, which is negative where the hole is better screened. Satellites, multiplets and vibrations are left out.", "method": "Plane-wave PAW DFT in VASP 6.6.1, in r²SCAN, RPBE and PBEsol, all on that one structure, with a cutoff of 450 eV, real-space projectors, Gaussian smearing of 0.15 eV, a shifted 3×3 mesh, and the Coulomb kernel cut off across the vacuum. The PAW files are Ru, Mo_sv, O and Cl_GW. Each energy is the difference of two self-consistent total energies, with and without the hole (ΔSCF). The hole is spherical and has no spin, and the rest of the core is frozen. The runs have no spin. The electron goes to the Fermi level. Our own classical correction, for a charge and its mirror image with the calculated dipole, takes out the repulsion of the hole's periodic images. Charges are Bader's, from critic2, and count the hole's own. They're only a rough guide to a shift, since a hole makes its atom's basin swell, and the border between two atoms of one element moves easily. So a species' gain of Bader electrons overstates what the hole draws from the slab, most of all where its atom is bonded to the surface. A bond here is a distance within about 0.4 Å of the sum of two covalent radii.", "scale": "The calculation gives only differences, so each functional is made to match one measured line of each element, which no shift depends on: Mo 3d5/2 at 227.9 eV from the Fermi level in molybdenum (as given by the X-Ray Data Booklet); Cl 2p3/2 at 207.39 eV in HCl gas (as given by Beach, 1985); O 1s at 539.9 eV in H2O gas (as given by Ozaki et al., 2016); Ru 3d5/2 at 280 eV from the Fermi level in ruthenium (as given by the X-Ray Data Booklet).", "known_errors": "Our lab check was on faces of metals, clean and with atoms or small molecules. r²SCAN missed 19 measured shifts of the substrate's own top atoms by 0.07 eV on average, or 20% of their mean size (RPBE by 0.06 eV and PBEsol by 0.06 eV), and by 0.1 at most, and had the right sign in 15 of the 15 of 0.2 eV or more. It missed 34 binding energies by 0.20 eV on average, or 0.05% (RPBE by 0.26 eV and PBEsol by 0.27 eV), and by 0.7 at most. In a change of those from one species or surface to another it missed by 0.29 eV, or 23% of the changes' mean size. That met our own marks. It had no case like this one, with such a species on this sort of substrate, so these values' errors may be larger. A transition metal's own line in a compound is less sure: r²SCAN missed 6 measured shifts of Ti, Cr, Fe and Co between gases by 0.45 eV on average, or 18% (HSE06 by 0.30 eV). The scale of Mo is set in a metallic crystal, and carries over to other materials less well. On such scales r²SCAN's binding energies of gases were off from measurements by -0.1 to +0.1 eV for Sn, -1.2 to -0.3 eV for Ti, -1.1 to -0.3 eV for Cr, +0.3 to +0.4 eV for Fe and +0.2 to +0.9 eV for Co (at most 0.3%), and no other element was tested. A distance between such a line and another element's has that error too, and shifts between like compounds should be surer. On the molecules by which we chose the PAW files, r²SCAN's shifts differed on average from those of all-electron PySCF, whose whole core relaxes, by 0.17 eV for Mo (3%; 4 molecules; 0.04 eV in the final-state part alone), 0.09 eV for Cl (3%; 7 molecules; 0.03 eV in the final-state part alone), 0.03 eV for O (2%; 8 molecules; 0.05 eV in the final-state part alone) and 0.34 eV for Ru (5%; 3 molecules; 0.07 eV in the final-state part alone). In tests on Al, Cu or Ru, a line moved by 0.02 eV on average and 0.07 at most with the holes twice as far apart, at the same coverage (6 holes, in PBEsol); by 0.01 eV on average and 0.02 at most with a finer k-mesh (6 holes, in PBEsol); by 0.04 eV on average and 0.14 at most with a cutoff of 600 eV and exact projectors (6 holes, in r²SCAN). At the top of a tall species the holes' distance moved one by 0.11 eV. No thicker slab of a metal was tested. No shift of a surface species from a free molecule was checked against measurements, and such a one also has the error of the face's vacuum level. The lines are for this coverage, and include the field of the species in the other cells. In three PBEsol tests outside metals, a quarter of the coverage moved a line by 0.14 to 0.37 eV, or 14 to 27% of the species' change to the vacuum level. A line also depends on its structure: bonds 0.02 Å shorter moved one molecule's Hf 4f by 0.22 eV.", "doubts_on_the_structure": ["It counts as whole, but has 2 Mo–Cl bonds stretched by over 18%, and so has gone part of the way to a reaction."], "substrate": {"about": "Its own lines are of a hole in a supercell of 96 atoms of the bulk crystal, at the slab's calculated lattice. The scales' crystals have lattices of their own, so even a pure metal's line can differ a little from the one that sets its scale.", "binding_energy_eV": {"Ru 3d5/2": {"r²SCAN": 279.99, "RPBE": 280.0, "PBEsol": 279.99}}, "clean_face's_work_function_eV": {"r²SCAN": 5.05, "RPBE": 4.87, "PBEsol": 5.17}, "work_function_with_the_species_in_r²SCAN_eV": 4.93}, "lines": [{"line": "Mo 3d5/2", "atom": "Mo1", "which_is": "Mo in MoO2Cl2, bonded to 2 O and 2 Cl, and to Ru of the surface", "atoms_like_it_with_itself": 1, "bond_lengths_ang": {"O": [1.78, 1.79], "Cl": [2.68, 2.7], "surface Ru": [2.44]}, "height_over_the_clean_face's_outermost_heavy_atom_ang": 2.0, "binding_energy_eV": {"r²SCAN": 229.06, "RPBE": 228.92, "PBEsol": 228.9}, "shifts": [{"from": "free MoO2Cl2's Mo bonded to 2 O and 2 Cl", "eV": {"r²SCAN": -5.5, "RPBE": -5.36, "PBEsol": -5.07}, "initial-state_part_in_r²SCAN_eV": -1.6, "final-state_part_in_r²SCAN_eV": -3.9}], "in_r²SCAN": {"bader_charge_without_and_with_the_hole_e": [1.73, 1.32], "species'_gain_of_bader_electrons_with_the_hole": 1.16, "correction_for_the_hole's_images_already_included_eV": 0.0}}, {"line": "Cl 2p3/2", "atom": "Cl2", "which_is": "Cl in MoO2Cl2, bonded to Mo, and to 2 Ru of the surface", "atoms_like_it_with_itself": 2, "bond_lengths_ang": {"Mo": [2.7], "surface Ru": [2.53, 2.59]}, "height_over_the_clean_face's_outermost_heavy_atom_ang": 2.2, "binding_energy_eV": {"r²SCAN": 198.74, "RPBE": 198.78, "PBEsol": 198.84}, "shifts": [{"from": "free MoO2Cl2's Cl bonded to Mo", "eV": {"r²SCAN": -2.76, "RPBE": -2.78, "PBEsol": -2.56}, "initial-state_part_in_r²SCAN_eV": 0.12, "final-state_part_in_r²SCAN_eV": -2.88}], "in_r²SCAN": {"bader_charge_without_and_with_the_hole_e": [-0.55, -0.05], "species'_gain_of_bader_electrons_with_the_hole": 0.63, "correction_for_the_hole's_images_already_included_eV": -0.01}}, {"line": "O 1s", "atom": "O3", "which_is": "O in MoO2Cl2, bonded to Mo, and to Ru of the surface", "atoms_like_it_with_itself": 2, "bond_lengths_ang": {"Mo": [1.79], "surface Ru": [2.08]}, "height_over_the_clean_face's_outermost_heavy_atom_ang": 2.2, "binding_energy_eV": {"r²SCAN": 529.79, "RPBE": 529.86, "PBEsol": 530.04}, "shifts": [{"from": "free MoO2Cl2's O bonded to Mo", "eV": {"r²SCAN": -3.55, "RPBE": -3.52, "PBEsol": -3.25}, "initial-state_part_in_r²SCAN_eV": -0.53, "final-state_part_in_r²SCAN_eV": -3.02}], "in_r²SCAN": {"bader_charge_without_and_with_the_hole_e": [-0.89, -0.64], "species'_gain_of_bader_electrons_with_the_hole": 0.84, "correction_for_the_hole's_images_already_included_eV": 0.0}}, {"line": "Ru 3d5/2", "atom": "Ru4", "which_is": "surface Ru bonded to 9 Ru, and to Cl of the species", "atoms_like_it_with_itself": 4, "bond_lengths_ang": {"Ru": "2.57 to 2.75", "species Cl": [2.59]}, "height_over_the_clean_face's_outermost_heavy_atom_ang": 0.0, "binding_energy_eV": {"r²SCAN": 279.67, "RPBE": 279.68, "PBEsol": 279.71}, "shifts": [{"from": "the substrate's own line", "eV": {"r²SCAN": -0.33, "RPBE": -0.31, "PBEsol": -0.28}, "initial-state_part_in_r²SCAN_eV": -0.27, "final-state_part_in_r²SCAN_eV": -0.06}], "in_r²SCAN": {"bader_charge_without_and_with_the_hole_e": [0.06, -0.21], "correction_for_the_hole's_images_already_included_eV": 0.0}}, {"line": "Ru 3d5/2", "atom": "Ru5", "which_is": "surface Ru bonded to 9 Ru, and to O of the species", "atoms_like_it_with_itself": 2, "bond_lengths_ang": {"Ru": "2.61 to 2.81", "species O": [2.08]}, "height_over_the_clean_face's_outermost_heavy_atom_ang": 0.1, "binding_energy_eV": {"r²SCAN": 279.91, "RPBE": 279.91, "PBEsol": 279.93}, "shifts": [{"from": "the substrate's own line", "eV": {"r²SCAN": -0.09, "RPBE": -0.08, "PBEsol": -0.06}, "initial-state_part_in_r²SCAN_eV": -0.03, "final-state_part_in_r²SCAN_eV": -0.06}], "in_r²SCAN": {"bader_charge_without_and_with_the_hole_e": [0.15, -0.14], "correction_for_the_hole's_images_already_included_eV": 0.0}}, {"line": "Ru 3d5/2", "atom": "Ru6", "which_is": "surface Ru bonded to 9 Ru, and to Mo of the species", "atoms_like_it_with_itself": 1, "bond_lengths_ang": {"Ru": "2.50 to 2.75", "species Mo": [2.44]}, "height_over_the_clean_face's_outermost_heavy_atom_ang": -0.1, "binding_energy_eV": {"r²SCAN": 279.71, "RPBE": 279.73, "PBEsol": 279.73}, "shifts": [{"from": "the substrate's own line", "eV": {"r²SCAN": -0.28, "RPBE": -0.27, "PBEsol": -0.26}, "initial-state_part_in_r²SCAN_eV": -0.29, "final-state_part_in_r²SCAN_eV": 0.01}], "in_r²SCAN": {"bader_charge_without_and_with_the_hole_e": [-0.03, -0.33], "correction_for_the_hole's_images_already_included_eV": 0.0}}], "agreement_of_the_functionals": {"shifts_whose_sign_they_agree_on": 5, "shifts_whose_sign_they_disagree_on": 0, "other_shifts_within_0.1_eV_of_zero_in_one_or_more": 1, "their_mean_span": "0.18 eV, or 8% of the shifts' mean size"}, "clean_face's_top_atoms'_binding_energies_in_r²SCAN_eV": ["Ru bonded to 9 Ru, 0.0 Å deep: 279.65", "Ru bonded to 12 Ru, 2.0 Å deep: 280.16"], "structure": {"about": "In Å, with z along the outward normal. The atoms with lines are numbered, and the rest of the species and the slab's nearest atoms follow.", "cell_ang": [[10.788, 0.0, 0.0], [-5.394, 9.343, 0.0], [0.0, 0.0, 19.0]], "atoms": ["Mo1 0.00 0.00 0.00", "Cl2 -1.74 -2.06 0.14", "O3 1.41 1.09 0.12", "Ru4 -1.37 -3.44 -2.02", "Ru5 -1.41 1.23 -1.95", "Ru6 -0.01 -1.12 -2.17", "O -1.42 1.07 0.13", "Cl 1.72 -2.05 0.15", "Ru 1.40 1.23 -1.95", "Ru 1.37 -0.34 -4.11", "Ru -1.38 -0.34 -4.11", "Ru 2.72 -1.18 -2.01", "Ru -2.74 -1.18 -2.01", "Ru -0.01 -2.74 -4.15", "Ru -2.70 -2.69 -4.09", "Ru -1.36 -5.03 -4.07", "Ru 1.35 -3.44 -2.02", "Ru -2.70 1.98 -4.09", "Ru 0.00 1.98 -4.07", "Ru -4.08 1.22 -2.04", "Ru -2.71 3.55 -2.04", "Ru -2.70 -5.79 -2.04", "Ru -4.09 -3.50 -2.05", "Ru -0.01 3.58 -2.04", "Ru -0.01 -5.83 -2.04", "Ru -1.33 -8.12 -2.04", "Ru -1.33 5.85 -2.05"]}, "run_times": ["the ground state of a slab in VASP, in PBEsol and then RPBE and then r²SCAN (69 atoms): 968 s on 16 vCPUs (Intel Xeon).", "a core hole of a slab in VASP, in PBEsol and then RPBE and then r²SCAN, 6 runs (69 atoms): 917 to 2,663 s each on 16 vCPUs (AMD EPYC, Intel Xeon)."]}